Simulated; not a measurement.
{"formula": "Cs3Fe2F9", "space_group": "P6_3/mmc", "property": "magnetic ordering temperature, exchange couplings and magnons", "method": {"name": "r²SCAN+U (U = 2.5 eV on Fe) fit to collinear orders' energies, with a classical Monte Carlo", "program": "The DFT code and UppASD 6.0.2", "known_error": "On oxides and fluorides with a U it was mostly too low, and came within a quarter of the measured ordering temperature for 7 of 9 in our first test but only 1 of 11 in a second, where it gave 0.1 to 2 times the measured one, and it was far too high for a ferromagnetic iodide."}, "notes": ["These values belong to the calculated collinear order, which may well not be the real one, and another order would have others.", "The couplings are from the energies of collinear orders, with the relaxed crystal held. 11 runs were made, in cells of up to 56 atoms. The k-meshes have 12 to 32 points.", "The model leaves out anisotropy, which can hold a collinear order against a small gain.", "The Curie–Weiss temperature is much rougher than an ordering temperature, and can have the wrong sign where couplings compete.", "A coupling's neighbours are the number of such pairs that an atom of its first site has, on average.", "With the same couplings, quantum spins S would have mean-field and Curie–Weiss temperatures (S + 1)/S times as large as these classical ones.", "With a U the couplings and magnons may still be too strong. Classical spins order too low, which can hide that in the temperature.", "The remaining notes are on the crystal's structure and ground state.", "The crystal's relaxation began in space group P-62c with 28 atoms in the primitive cell, and ended within 0.03 Å of the higher symmetry of space group P6_3/mmc.", "In our tests on five chlorides and bromides, the gap in r²SCAN with a U was up to 1.5 eV too narrow. We have tested no fluoride, whose gap may be several eV too narrow.", "r²SCAN+U can choose the wrong magnetic order, or give one to a crystal that really has none."], "caution": "Some of these results are doubtful; see the notes after them.", "values": {"neel_temperature_K": null, "mean_field_temperature_K": null, "curie_weiss_temperature_K": 9.0, "model_keeps_the_order": false, "magnon_bandwidth_meV": null, "mean_spins_with_what_they_induce_μB": {"Fe": 5.0}, "chief_couplings": [{"pair": "Fe–Fe", "distance_Å": 2.91, "neighbours": 1, "spins": "parallel", "J_meV": 2.57}, {"pair": "Fe–Fe", "distance_Å": 4.46, "neighbours": 1, "spins": "opposed", "J_meV": -0.1}, {"pair": "Fe–Fe", "distance_Å": 6.34, "neighbours": 6, "spins": "parallel", "J_meV": -0.02}]}, "structure": {"cell": {"a": 6.34, "c": 14.755}, "sites": [["Cs", "2c", "1/3", "2/3", 0.25], ["Cs", "4f", "1/3", "2/3", 0.5687], ["Fe", "4e", 0, 0, 0.1513], ["F", "6h", 0.867, 0.734, 0.25], ["F", "12k", 0.151, 0.302, 0.093]], "relaxed_in": "r²SCAN+U (U = 2.5 eV on Fe)", "starting_structure": "a calculated one from the Materials Project"}, "ground_state": {"method": "r²SCAN+U", "program": "dft", "energy_above_hull_meV_per_atom": 0, "magnetic_order": "antiferromagnetic", "kind_of_order_is_decided_in_this_method": false}, "notes_on_the_results": {"notes": ["They are fitted to E = −Σ J e·e over pairs of unit vectors, so a positive J favours parallel spins. There are 5 couplings, out to 7.4 Å, which take in those of longer bonds. Of the couplings, 2 are too small to tell from none, and taken as none. The fit misses the energies by 0.02 meV per spin, where those energies span 2.7 meV per spin. One of the orders lies 0.08 meV per spin below the calculated order.", "All of one atom's couplings add up to: Fe +2.54 meV. In such a sum each counts as positive where it favours this order. In the model, parallel spins lie 0.10 meV per spin above this order, with the structure held.", "Cooled in UppASD, the model ends in a spiral or canted state, 0.10 meV per spin below this order. That gain is 7.4% of the cooled state's energy. In that state the Fe–Fe pairs at 6.34 Å that are parallel in this order have a mean cosine of −0.50.", "In a classical Monte Carlo (UppASD) the cooled state orders at 0.70 K, against 11 K in mean field. Since that state isn't the collinear order that was calculated, neither of its temperatures is given as a value.", "The remaining notes are on the crystal's structure and ground state.", "The magnetic order is undecided, since the lowest states are too close to rank with confidence."]}, "run_times": {"this_property": ["r²SCAN+U single point, 4 runs (28 atoms, 32 k-points, spin-polarised): 31 to 43 s each on 4 vCPUs (AMD EPYC), summing to 2.4 min.", "r²SCAN+U single point, 7 runs (56 atoms, spin-polarised): from 15 s to 18 s (both of those: 12 k-points) on 16 vCPUs (AMD EPYC), summing to 1.9 min.", "UppASD, classical Heisenberg Monte Carlo temperature scan with the model's ground state (4 spins and 16 couplings per cell, supercells of some thousands of spins): 31 s on 16 vCPUs (AMD EPYC).", "Together these used 49 vCPU-minutes."]}}